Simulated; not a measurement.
{"formula": "NbCrB4", "space_group": "P6/mmm", "property": "electric field gradients and quadrupole couplings", "method": {"name": "r²SCAN", "program": "dft", "known_error": "In our tests on 74 crystals, none a known magnet or with a U, 83 quadrupole couplings lay typically 10% from the measured ones, but small ones can be far off, and in four salts with nearly degenerate d orbitals Fe's Mössbauer splittings were mostly 1.6 to 3 times too large."}, "notes": ["The gradients are for atoms at rest. Vzz is the tensor's principal value of largest size. A coupling is the size of eQVzz/h, for the isotope's tabulated quadrupole moment Q (Stone, IAEA, INDC(NDS)-0833, 2021).", "The gradients are those of the magnetic state, whose order, uneven filling of the orbitals or slight distortion can give a site a gradient or an asymmetry that the structure's symmetry forbids. Where it makes a site's atoms differ, the largest is given. An NQR line leaves out the hyperfine field of that order, which would split it.", "The remaining notes are on the crystal's structure and ground state.", "r²SCAN can give a metal moments that are too large, or that the real one lacks, and can choose the wrong order."], "caution": "Some of these results are doubtful; see the notes after them.", "values": {"sites": {"Nb": {"Vzz_1e21_V_per_m2": 4.22, "asymmetry": 0.0, "isotope": "93Nb", "quadrupole_coupling_size_MHz": 32.7, "highest_NQR_line_MHz": 5.44}, "Cr": {"Vzz_1e21_V_per_m2": 3.07, "asymmetry": 0.0, "isotope": "53Cr", "quadrupole_coupling_size_MHz": 11.1, "highest_NQR_line_MHz": 5.57}, "B": {"Vzz_1e21_V_per_m2": 0.36, "asymmetry": 0.0, "Vzz_axis": "along c", "isotope": "11B", "quadrupole_coupling_size_MHz": 0.357, "highest_NQR_line_MHz": 0.179}}}, "structure": {"cell": {"a": 3.044, "c": 6.449}, "sites": [["Nb", "1a", 0, 0, 0], ["Cr", "1b", 0, 0, 0.5], ["B", "4h", "1/3", "2/3", 0.264]], "relaxed_in": "r²SCAN", "starting_structure": "a calculated one from the Open Quantum Materials Database"}, "ground_state": {"method": "r²SCAN", "program": "dft", "energy_above_hull_meV_per_atom": 0, "magnetic_order": "antiferromagnetic"}, "notes_on_the_results": {"notes": ["By Löwdin's projections, B's p orbital along the axis of Vzz holds 0.89 electrons, and the two across it 0.86 each on average. These counts move charge from anions to cations, so they compare only between sites with like neighbours, and to about 0.03 electron. In our tests an imbalance of under 0.2 electron followed the gradient poorly.", "At Nb and Cr, a coarser mesh of k-points may change the gradient by up to a quarter, or by 0.04 × 10²¹ V/m² where it is small."]}, "run_times": {"this_property": ["r²SCAN single point with electric field gradients, 2 runs (12 atoms, spin-polarised): 9 s (1,024 k-points) and 12 s (2,205 k-points) on 16 vCPUs (AMD EPYC).", "r²SCAN single point (12 atoms, 1,024 k-points, spin-polarised): 10 s on 16 vCPUs (AMD EPYC).", "Together these used 8.3 vCPU-minutes."]}}